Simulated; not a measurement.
{"formula": "Rb3Ca2PaTe6", "space_group": "C2/m", "property": "Bader charges", "method": {"name": "r²SCAN+rVV10, with Bader's analysis of the density", "program": "our DFT code", "known_error": "In our tests on over 100 crystals, our DFT code's and VASP's mean charges of an element differed by 0.01 e in the median, and by about 0.3 e at most, in perchlorates, where our DFT code's match a calculation with all the electrons."}, "notes": ["A Bader charge is not an oxidation state: in a salt it's usually smaller, and in an alloy it also counts how the atoms share the space.", "Our own script averages the atoms' charges, and gives any maximum of the density on a bond between two like atoms of a non-metal or metalloid to those atoms.", "The values leave out spin–orbit coupling.", "The remaining notes are on the crystal's structure and ground state.", "Few compounds of Pa have been made, so a missing competing phase is likelier than usual.", "The gap in r²SCAN+rVV10 is typically 20 to 30% too narrow, by our tests.", "With spin–orbit coupling a gap in r²SCAN+rVV10 is usually too narrow, so it needn't be nearer the real one than the gap without."], "structure": {"cell": {"a": 7.898, "b": 13.668, "c": 8.798, "beta": 107.35}, "sites": [["Rb", "2a", 0, 0, 0], ["Rb", "4g", 0, 0.3272, 0], ["Ca", "4h", 0, 0.1658, 0.5], ["Pa", "2d", 0, 0.5, 0.5], ["Te", "4i", 0.2523, 0, 0.7046], ["Te", "8j", 0.2258, 0.3414, 0.702]], "relaxed_in": "r²SCAN+rVV10", "starting_structure": "a calculated one from the Alexandria database"}, "values": {"mean_charges_e": {"Rb": 0.78, "Ca": 1.48, "Pa": 1.97, "Te": -1.21}, "mean_basin_volumes_Å3": {"Rb": 30.0, "Ca": 15.1, "Pa": 22.3, "Te": 51.8}}, "ground_state": {"method": "r²SCAN+rVV10", "program": "our DFT code", "energy_above_hull_meV_per_atom": 0, "magnetic_order": "none"}, "run_times": {"this_property": ["Our DFT code, r²SCAN+rVV10 single point with Bader charges (12 atoms, 100 k-points): 36 s on 16 vCPUs (Intel Xeon)."]}}